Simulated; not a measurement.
{"formula": "Ba4Bi2S", "space_group": "C2/m", "property": "spin–orbit splittings at the band edges", "method": {"name": "r²SCAN with spin–orbit coupling", "program": "dft", "known_error": "In our tests on 11 semiconductors with no atom heavier than tellurium, r²SCAN's split-off energies were typically 5% under the measured ones (in Carrier and Wei, arXiv:cond-mat/0403409), while its gaps are usually too narrow, and its spin splittings have had only one test against measurement (Sakano et al., arXiv:1205.3005)."}, "notes": ["The bands, and so the gap, were made self-consistent with spin–orbit coupling, with no atom moved.", "The crystal has an inversion, which with time reversal keeps every level twofold, so no band's spins are split.", "Coordinates of k are in the reciprocal axes of the conventional cell.", "The remaining notes are on the crystal's structure and ground state.", "The ground state's two gaps alone don't show whether spin–orbit coupling has inverted the bands.", "Without spin–orbit coupling, the gap in r²SCAN+rVV10 of a compound of Pb, Bi or Po can be far wider than the real one, as it is in PbTe and Bi₂Te₃.", "With spin–orbit coupling a gap in r²SCAN+rVV10 is usually too narrow, unless the bands are inverted, so it needn't be nearer the real one than the gap without."], "caution": "Some of these results are doubtful; see the notes after them.", "structure": {"cell": {"a": 13.79, "b": 4.846, "c": 9.322, "beta": 114.98}, "sites": [["Ba", "4i", 0.0767, 0, 0.3762], ["Ba", "4i", 0.3384, 0, 0.9333], ["Bi", "4i", 0.3429, 0, 0.3142], ["S", "2a", 0, 0, 0]], "relaxed_in": "r²SCAN+rVV10", "starting_structure": "a calculated one from the Alexandria database"}, "values": {"r²SCAN_gap_without_the_coupling_eV": 0.54, "r²SCAN_gap_with_the_coupling_eV": 0.24, "valence_top_at": "zone-boundary point k = (1, 0, 0)", "conduction_bottom_at": "zone-boundary point k = (1, 0, 0)", "valence_spin_splitting_meV": 0, "valence_spin_splitting_coefficient_α_eV_Å": 0, "conduction_spin_splitting_meV": 0, "conduction_spin_splitting_coefficient_α_eV_Å": 0}, "ground_state": {"method": "r²SCAN+rVV10", "program": "dft", "energy_above_hull_meV_per_atom": 93, "magnetic_order": "none"}, "notes_on_the_results": {"notes": ["In so narrow a gap the coupling may have inverted the bands, which this calculation doesn't check.", "Without the coupling, the valence edge at Γ has three levels within 514 meV. With it, the second pair of levels there lies 361 meV lower than the first, and the third 717 meV lower. The closest fit to one threefold level has a split-off energy of 403 meV. That doesn't count as a value, since levels so far apart may be unrelated, and fit by chance.", "Without the coupling, the conduction edge isn't a threefold level that lies clear of the other bands, so it gets no split-off energy."]}, "run_times": {"this_property": ["r²SCAN single point, 2 runs (7 atoms): 7 s (36 k-points) and 17 s (144 k-points) on 4 vCPUs (AMD EPYC).", "r²SCAN single point with band energies (7 atoms, 100 k-points, bands at 140 k-points): 6 s on 16 vCPUs (AMD EPYC).", "r²SCAN single point with band energies (7 atoms, 100 k-points, bands at 10 k-points): 11 s on 4 vCPUs (AMD EPYC).", "r²SCAN+SOC single point with band energies (7 atoms, 60 k-points, with a search for the band edges over many further k-points): 11 s on 16 vCPUs (AMD EPYC).", "Together these used 6.9 vCPU-minutes."]}}